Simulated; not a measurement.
{"formula": "Tl2Ba2CuO6", "space_group": "I4/mmm", "property": "band gap", "method": {"name": "HSE06, without phonons or spin–orbit coupling", "program": "dft", "known_error": "In our tests on nine magnetic oxides of copper, HSE06's gap was always wider than the measured one, by 1.4 eV on average."}, "notes": ["Whether the gap is direct is judged in the zone of the magnetic cell, which is twice as large as the crystal's primitive cell and folds its bands.", "Spin–orbit coupling, which is left out, may narrow or close this gap.", "In our tests on 202 insulators with thallium, it took 0.15 eV off the gap in the median, and up to 1.0.", "HSE06 with spin–orbit coupling isn't set up here for magnets.", "The remaining notes are on the crystal's structure and ground state.", "A measured crystal that otherwise matches it is reported with a distortion to a lower symmetry, which the calculated one lacks.", "Without a U, r²SCAN can turn an insulating oxide or halide with moments into a metal.", "r²SCAN can give a metal moments that are too large, or that the real one lacks, and can choose the wrong order."], "structure": {"cell": {"a": 3.864, "c": 23.587}, "sites": [["Tl", "4e", 0, 0, 0.2021], ["Ba", "4e", 0, 0, 0.4193], ["Cu", "2a", 0, 0, 0], ["O", "4c", 0, 0.5, 0], ["O", "4e", 0, 0, 0.1176], ["O", "4e", 0, 0, 0.2886]], "relaxed_in": "r²SCAN", "starting_structure": "a calculated one from the Materials Project"}, "values": {"band_gap_eV": 0.77, "gap_type": "indirect", "least_direct_gap_eV": 1.32, "band_gap_with_spin_orbit_eV": null, "sizes_of_the_largest_moments_within_atomic_spheres_μB": {"Cu": 0.65}}, "ground_state": {"method": "r²SCAN", "program": "dft", "energy_above_hull_meV_per_atom": 0, "band_gap_eV": 0.0, "band_gap_with_spin_orbit_eV": 0.0, "magnetic_order": "antiferromagnetic"}, "notes_on_the_results": {"notes": ["The structure was relaxed as a metal's, since r²SCAN leaves it no gap."]}, "run_times": {"this_property": ["HSE06 single point with band energies, 2 runs (22 atoms, 60 k-points, spin-polarised): 1.7 min (bands at 5 k-points) and 2.4 min (bands at 6 k-points) on 16 vCPUs (AMD EPYC).", "PBEsol+U single point, 2 runs (22 atoms, 9 k-points, spin-polarised): 9 to 11 s each on 4 vCPUs (AMD EPYC).", "PBEsol+U search for the lowest filling of the orbitals (22 atoms, 9 k-points, spin-polarised, light settings): 6 s on 4 vCPUs (AMD EPYC).", "HSE06 single point with band energies (22 atoms, 60 k-points, bands at 6 k-points, spin-polarised): 5.7 min on 32 vCPUs (AMD EPYC).", "Together these used 4.1 vCPU-hours."]}}